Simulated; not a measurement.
{"formula": "Nb4W3Mo4", "space_group": "C2/m", "property": "orbital make-up of the electronic states", "method": {"name": "r²SCAN, with Löwdin's projections of the states", "program": "our DFT code", "known_error": "In our tests on 61 crystals, our DFT code and VASP agreed within 0.05 eV on a centre and 1 point on a share nine times in ten, but another choice of orbitals often changes a share by 10 to 60% of itself, and typically moves a centre by 0.1 eV, or by 0.3 for an early metal's d and 0.7 for a metal's p."}, "notes": ["Our DFT code projects the states on free atoms' orbitals, made orthogonal by Löwdin's method, and our own script averages over energy, so counts and shares are approximate.", "A shell's centre is the mean energy of the middle 80% of its filled states, over all its element's atoms, and its marks are the means around their 10% and 90% points. Its count includes its share of the bonds, so a formally empty shell has one too.", "Energies are from the Fermi level, and states are counted down to −17 eV. A shell may have gaps between its marks, so its centre is a mean and needn't be a level. Weight in a distant band can pull a mark far out, and the centre too.", "Densities of states are of both spins, and are converged to about 5%, except beside narrow peaks and in dips. Those at the Fermi level are averaged over about 0.1 eV, so beside a steep edge they take in its tail.", "The rest of the states lies in shells that aren't named, such as most elements' outer s, or in no orbital, as between the atoms. Most metals' empty p shells aren't projected on, so their neighbours' counts and shares take in part of that weight.", "These states are calculated without spin–orbit coupling, which would split W 5d."], "structure": {"cell": {"a": 28.792, "b": 4.527, "c": 2.78, "beta": 93.64}, "sites": [["Nb", "4i", 0.1824, 0, 0.4599], ["Nb", "4i", 0.4539, 0, 0.6334], ["W", "2a", 0, 0, 0], ["W", "4i", 0.3632, 0, 0.9193], ["Mo", "4i", 0.0917, 0, 0.7291], ["Mo", "4i", 0.273, 0, 0.1786]], "relaxed_in": "r²SCAN", "starting_structure": "a calculated one from the Alexandria database"}, "values": {"filled_shells": {"Nb 4d": {"electrons_per_atom": 4.2, "centre_eV": -2.25, "lower_mark_eV": -4.3, "upper_mark_eV": -0.6}, "W 5d": {"electrons_per_atom": 4.9, "centre_eV": -2.43, "lower_mark_eV": -4.2, "upper_mark_eV": -0.8}, "Mo 4d": {"electrons_per_atom": 5.2, "centre_eV": -2.42, "lower_mark_eV": -4.2, "upper_mark_eV": -0.8}}, "states_at_the_fermi_level_per_eV_per_atom": 0.46, "mean_states_per_eV_per_atom_in_ranges_from_the_fermi_level": {"−1.5 to 0 eV": 1.08, "−0.3 to 0 eV": 0.5, "0 to 0.3 eV": 0.45, "0 to 1.5 eV": 0.58}, "shares_at_the_fermi_level_percent": {"Nb 4d": 32, "Mo 4d": 28, "W 5d": 20, "the rest": 20}, "states_at_the_fermi_level_per_eV_per_atom_of_its_element": {"Nb 4d": 0.4, "W 5d": 0.34, "Mo 4d": 0.35}}, "ground_state": {"method": "r²SCAN", "program": "our DFT code", "energy_above_hull_meV_per_atom": 41, "magnetic_order": "none"}, "notes_on_the_results": {"notes": ["Within 1.5 eV of the Fermi level the density of states, per eV and atom and averaged over about 0.1 eV, is highest (1.63) at −1.10 eV. It stays above half of that from −2.83 to −0.48 eV, which reaches beyond those 1.5 eV. Within 1.5 eV of the Fermi level it is lowest (0.43) at +0.35 eV."]}, "run_times": {"this_property": ["Our DFT code, r²SCAN single point with density of states (11 atoms, 832 k-points, 5,400-point k-mesh for the density of states): 2.4 min on 16 vCPUs (AMD EPYC)."]}}